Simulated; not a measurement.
{"formula": "CaFeF5", "space_group": "P2_1/c", "property": "lattice thermal conductivity", "of": {"temperature_K": 300}, "method": {"name": "the phonons' Boltzmann equation with three-phonon, four-phonon and isotope scattering but none by spins, and wave-like tunnelling between branches, on forces from r²SCAN+U", "program": "The DFT code, phono3py 4.13 and FourPhonon 1.3, with our own scripts for the force constants", "known_error": "In our test of r²SCAN near 300 K on 7 crystals with such strongly damped phonons, it was typically a factor of 1.4 from the measured value, and mostly too low. None of those was a metal or a magnet, or held hydrogen."}, "notes": ["The conductivity is a mean over directions, for the perfect lattice as it is at 0 K, whether or not that survives to this temperature.", "The force constants were fitted to the forces in 70 randomly displaced supercells, with Born charges found by perturbation theory with PBEsol+U, on the crystal as relaxed in that, with a U of 3.5 eV on Fe.", "The forces are those of the antiferromagnetic state that was calculated, at 0 K. Heat that the spins carry is left out, and so is their scattering of phonons. That scattering would lower the lattice's part, above all where the spins are disordered. In our test at 300 K, MnF₂, MnO and MnTe, and NiO and Fe₂O₃ with a U, came out at 0.7 to 1.4 times their measured conductivities, but Cr₂O₃ at 3.4 times.", "The strongest bonds set the cubic forces' share, which says little of a loosely held atom.", "The carriers' medians are weighted by the heat that each mode carries, and that of the free path needn't be the product of the other two. These medians follow whichever modes still carry the heat, so more scattering can raise them.", "Branches are counted from the lowest at each wavevector.", "The phonons' mesh has 225 wavevectors, and a listed mode's share of the heat is that of all its equivalent wavevectors together. The modes nearest Γ also stand for the longer waves that the mesh misses, so their shares, and those of the lowest frequencies, depend on the mesh. The four-phonon rates are sampled at random, so the lifetime and share of a mode that is scattered mostly that way can be far off.", "Tunnelling between branches is in the conductivity, and is left out of the shares of the heat and of the medians.", "The grains' walls are taken to scatter every phonon. The values by axis within one grain have the bulk crystal's tunnelling.", "An element's sites are numbered in the order in which the structure lists them.", "The heat capacity and the diffusivity too are the vibrations' alone.", "Wavevectors q are in the reciprocal axes of the conventional cell.", "The remaining notes are on the crystal's structure and ground state.", "In our tests on five chlorides and bromides, the gap in r²SCAN with a U was up to 1.5 eV too narrow. We have tested no fluoride, whose gap may be several eV too narrow.", "r²SCAN+U can choose the wrong magnetic order, or give one to a crystal that really has none."], "caution": "Some of these results are doubtful; see the notes after them.", "structure": {"cell": {"a": 5.494, "b": 10.118, "c": 7.601, "beta": 109.79}, "sites": [["Ca", "4e", 0.0308, 0.02, 0.2549], ["Fe", "4e", 0.3934, 0.2457, 0.6], ["F", "4e", 0.104, 0.1196, 0.5551], ["F", "4e", 0.1434, 0.1117, 0.0037], ["F", "4e", 0.3254, 0.64, 0.3615], ["F", "4e", 0.3467, 0.2023, 0.3371], ["F", "4e", 0.3867, 0.6004, 0.8089]], "relaxed_in": "r²SCAN+U (U = 2.5 eV on Fe)", "starting_structure": "a measured one from the Crystallography Open Database"}, "values": {"conductivity_W_per_m_K": 1.8, "conductivity_by_axis_W_per_m_K": {"a": 1.6, "b": 1.8, "c": 1.8}, "principal_conductivities_W_per_m_K": [1.6, 1.8, 1.9], "isotopically_pure_conductivity_W_per_m_K": 1.8, "conductivity_in_100_nm_grains_W_per_m_K": 1.6, "conductivity_by_axis_within_one_100_nm_grain_W_per_m_K": {"a": 1.5, "b": 1.6, "c": 1.7}, "frequency_below_which_heat_is_carried_in_100_nm_grains_cm-1": {"50%": 70, "90%": 355}, "percent_of_heat_by_the_lowest_three_branches_in_100_nm_grains": 48, "lattice_thermal_diffusivity_mm2_per_s": 0.71, "isochoric_heat_capacity_MJ_per_m3_K": 2.48, "heat_carriers": {"median_free_path_nm": 6.1, "median_speed_km_per_s": 2.2, "median_lifetime_ps": 2.6, "percent_of_heat_capacity_that_carries_half_the_heat": 0.67}, "frequency_below_which_heat_is_carried_cm-1": {"50%": 52, "90%": 323}, "percent_of_heat_by_frequency_cm-1": {"0 to 50": 49, "50 to 100": 15, "100 to 150": 8, "150 to 200": 6, "200 to 250": 6, "250 to 300": 4, "300 to 350": 3, "350 to 400": 2, "400 to 450": 2, "over 450": 5}, "percent_of_heat_by_branch": {"1": 30, "2": 19, "3": 8, "4": 2, "5": 1, "6": 1, "7 to 84": 40}, "modes_that_carry_the_most_heat": [{"branch": 1, "at": "q = (0, 1/5, 0)", "equivalent_wavevectors": 2, "frequency_cm-1": 21, "speed_km_per_s": 3.2, "lifetime_ps": 30, "percent_of_heat": 4.4}, {"branch": 2, "at": "q = (1/9, 1/5, 0)", "equivalent_wavevectors": 4, "frequency_cm-1": 25, "speed_km_per_s": 2.8, "lifetime_ps": 19, "percent_of_heat": 4.1}, {"branch": 1, "at": "q = (0, 0, 1/5)", "equivalent_wavevectors": 2, "frequency_cm-1": 24, "speed_km_per_s": 3.1, "lifetime_ps": 21, "percent_of_heat": 4.1}, {"branch": 1, "at": "q = (1/9, 1/5, −1/5)", "equivalent_wavevectors": 4, "frequency_cm-1": 27, "speed_km_per_s": 3.1, "lifetime_ps": 10, "percent_of_heat": 3.1}, {"branch": 3, "at": "q = (0, 1/5, 0)", "equivalent_wavevectors": 2, "frequency_cm-1": 35, "speed_km_per_s": 4.9, "lifetime_ps": 8.3, "percent_of_heat": 2.9}, {"branch": 1, "at": "q = (1/9, 0, 0)", "equivalent_wavevectors": 2, "frequency_cm-1": 14, "speed_km_per_s": 2.0, "lifetime_ps": 45, "percent_of_heat": 2.8}, {"branch": 1, "at": "q = (1/9, 1/5, 0)", "equivalent_wavevectors": 4, "frequency_cm-1": 19, "speed_km_per_s": 2.0, "lifetime_ps": 22, "percent_of_heat": 2.4}, {"branch": 2, "at": "q = (0, 0, 1/5)", "equivalent_wavevectors": 2, "frequency_cm-1": 31, "speed_km_per_s": 3.2, "lifetime_ps": 10, "percent_of_heat": 2.2}], "heat_capacity_weighted_anharmonic_linewidth_percent_of_frequency": 6.1, "that_linewidth_without_four_phonon_scattering_percent": 4.0, "cubic_forces_at_classical_thermal_displacements_percent_of_harmonic": 20, "four_phonon_percent_of_heat_carrying_phonons_scattering": 26, "tunnelling_percent_of_conductivity": 45}, "ground_state": {"method": "r²SCAN+U", "program": "dft", "energy_above_hull_meV_per_atom": 15, "magnetic_order": "antiferromagnetic"}, "notes_on_the_results": {"notes": ["The direction of the lowest principal value lies 2° from a.", "The conductivity would be 30% higher without four-phonon scattering, and unchanged in the relaxation-time approximation.", "Our own correction for the longest sound waves, which phono3py's mesh samples poorly, gives 8% of the conductivity.", "Tunnelling isn't calculated again for the mean values without four-phonon scattering, with one isotope of each element and in grains, but is held at 0.79 W/(m K).", "By the fitted force constants, the lowest optical mode at Γ is 53 cm⁻¹, with 93% of its kinetic energy on F (34% on F3 and 31% on F5); and the lowest mode of the waves that double the cell, at q = (1/2, 0, 0), is 50 cm⁻¹, moving the atoms mostly along c, with 42% of its kinetic energy on F (12% on F1 and 11% on F2), 32% on Fe and 27% on Ca.", "At 300 K its phonons are strongly damped. Heat then also shifts their frequencies, which is left out, and can change the value by a third or more.", "A separate calculation of its harmonic spectrum, by frozen waves, found no imaginary mode at its own wavevectors."]}, "run_times": {"this_property": ["Drawing of randomly displaced supercells: 3 s on 4 vCPUs (AMD EPYC).", "r²SCAN+U single point, 20 runs (spin-polarised): from 39 s (84 atoms, 3 k-points) to 9.4 min (112 atoms, 4 k-points) on 4 vCPUs, summing to 44 min.", "r²SCAN+U single point, 46 runs (spin-polarised): from 11 s (84 atoms, 3 k-points) to 75 s (140 atoms, 4 k-points) on 16 vCPUs, summing to 29 min.", "r²SCAN+U single point, 8 runs (spin-polarised): from 3 s (112 atoms, 4 k-points) to 5 s (140 atoms, 6 k-points) on one H100 GPU, summing to 31 s.", "PBEsol+U single point (28 atoms, 24 k-points, spin-polarised): 38 s on 4 vCPUs (AMD EPYC).", "PBEsol+U single point (28 atoms, 108 k-points, spin-polarised): 39 s on 16 vCPUs (AMD EPYC).", "PBEsol+U relaxation (28 atoms, 24 k-points, spin-polarised, 5 steps): 19 s on 16 vCPUs (AMD EPYC).", "PBEsol+U single point with band energies, 2 runs (28 atoms, 108 k-points, spin-polarised): 58 s (bands at 30 k-points) and 79 s (bands at 77 k-points) on 16 vCPUs (AMD EPYC).", "PBEsol+U DFPT permittivity and Born charges with their ground state (28 atoms, 40 k-points, 48-point k-mesh for the field's response in a reduced basis, spin-polarised): 9.0 min on 16 vCPUs (Intel Xeon).", "phono3py and FourPhonon, phonon Boltzmann transport with three-phonon scattering and randomly sampled four-phonon processes, after a fit of force constants to given forces (28 atoms, 225 three-phonon q-points): 10 min on 16 vCPUs (AMD EPYC).", "Together these used 17 vCPU-hours and 31 s of an H100."]}}